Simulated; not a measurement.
{"film": "borosilicate glass with four B to 15 Si", "guest": "Na", "charge": "+1", "method": "Plane-wave PAW DFT in our DFT code, at Γ, in fixed periodic cells with one added atom of the guest. Many starts were proposed by a learned potential, and r²SCAN found every structure here, with a cutoff of 330 eV, coarse grids and a held total spin. Energies are single points at those structures, with a free spin and the program's search for lower electronic states, in r²SCAN, r²SCAN+rVV10 and PBEsol at 570 eV, and in HSE06 and DD-PBE0 at 510 eV. (The cutoffs are smooth, and the program's warnings quote their upper ends, 10% higher.) Another method may prefer another site, spin or path than r²SCAN's. DD-PBE0 is PBE0 with 1/ε∞ of exact exchange, here 0.47. A full shell with a wide gap was tested for a magnetic state only in r²SCAN. There is no spin–orbit coupling, and no thermal or zero-point term. A cell's highest filled and lowest empty Kohn–Sham levels are given where they lie at the guest, shifted for its images, which can put them outside the gap.", "cells": "The film is modelled by 5 periodic cells, with no surface, which were chosen from 12 for a low energy and a wide gap. Each was built from chosen groups, with no dangling bond, by Wooten, Winer and Weaire's bond switching on our own rough springs, at a chosen 2.12 g/cm³, so its chemistry is assumed, and a deposited film has more defects. The learned potential PET-MAD-S 1.6 then relaxed each, with or without a brief anneal, and kept whichever of 40 or more local disturbances lowered it, and r²SCAN+rVV10 relaxed it to zero stress. This record uses 2 of them.", "check_against_measurements": "This film and charge haven't been checked. In the method's main check, which it missed, singly charged ions' barriers in SiO₂ and As₂Se₃ were about a quarter too low. Six looser comparisons were from 56% too low to 31% too high, and four disputed or doubtful measurements were missed by factors of 2 to 9.", "known_errors": "Cells' barriers scatter by a median 21% of their mean. A missed chain leaves a barrier too high, and a missed site too low. Searched twice as hard from another seed, 11 barriers under 2.8 eV moved by a mean of 7% (37% at worst). Higher ones are usually too high: 11 moved by a mean of 12% (39% at worst), mostly downwards. The RPA, at r²SCAN's structures, differed from 113 full shells' barriers by a mean of 4%, and VASP's r²SCAN from 14 barriers by 1%. In cells four times as large, 9 barriers at charge +1 moved by a mean of 1.4%, and 3 other saddles weren't found again. Real films have rarer and deeper traps, and other defects, than a few small cells do.", "film_alone": {"atoms_in_a_cell": {"Si": 30, "B": 8, "O": 72}, "density_g_per_cm3": 2.11, "r²SCAN_permittivity_at_Γ_as_a_median_of_three_cells": {"static": 3.62, "optical": 2.11}, "gap_at_Γ_eV": {"r²SCAN": 6.36, "r²SCAN+rVV10": 6.22, "PBEsol": 5.68, "HSE06": 7.48, "DD-PBE0": 10.54}}, "definitions": "A cell's barrier is the highest top on the lowest chain of hops found that takes the guest from its lowest site to a site at least 10 Å away, and counts from the lowest site. The search, in r²SCAN, pulled the guest from the low sites in many directions, ran elastic bands between some of them, converged the saddles that mattered, and relaxed to both sides of each. The other methods were run only at the first site and r²SCAN's one or two highest tops, so they can miss their own highest. It's that atom's own barrier, with no field and no other defect. The charge is the whole cell's, and the barrier has no correction for its images. The film's strain energy is that of its atoms as they stand, with the guest taken away, over the untouched film. Its lasting change compares the last site with the first, each emptied and relaxed. Two of the film's atoms count as bonded up to 0.33 Å over their covalent radii's sum, unless both are Si, Ge, B or P and they share two or more N, O or C neighbours. A bond is listed as broken or made only if their distance also changes by over 0.5 Å, and a metal's contacts with metals, Si or Ge aren't listed.", "this_charge's_mean_energy_over_the_stablest_at_mid-gap_eV": {"r²SCAN": 0.0, "HSE06": 0.0}, "mean_barrier_eV": {"r²SCAN": 0.48, "r²SCAN+rVV10": 0.48, "PBEsol": 0.47, "HSE06": 0.49, "DD-PBE0": 0.47}, "methods_spread_percent_of_r²SCAN's": 4, "methods_agree_on_the_cells'_order": true, "rates": {"about": "log₁₀ of the rate a second of such a move, from each method's mean barrier, with an assumed prefactor of 10¹³ a second, no field, and the film and the charge unchanged. An error of 0.2 eV is 1.5 powers of ten at 400 °C.", "100 °C": {"r²SCAN": 6.5, "r²SCAN+rVV10": 6.5, "PBEsol": 6.7, "HSE06": 6.4, "DD-PBE0": 6.7, "r²SCAN's_slowest_and_fastest_cells": [4.0, 8.9]}, "400 °C": {"r²SCAN": 9.4, "r²SCAN+rVV10": 9.4, "PBEsol": 9.5, "HSE06": 9.3, "DD-PBE0": 9.5, "r²SCAN's_slowest_and_fastest_cells": [8.0, 10.7]}}, "by_cell": {"cell 1": {"search": "107 pulls and 6 bands met 28 sites and 16 converged saddles, in 4,539 force calls, of which the last 3,703 gained little or nothing.", "barrier_eV": {"r²SCAN": 0.3, "r²SCAN+rVV10": 0.3, "PBEsol": 0.3, "HSE06": 0.28, "DD-PBE0": 0.24, "RPA on r²SCAN's orbitals, at Γ only, with a screening cutoff of 400 eV": 0.28}, "r²SCAN": {"lowest_site": {"film's_bonds_changed": "none", "neighbours_Å": "O 2.53, O 2.58, O 2.59, O 2.63, O 2.82, O 2.85", "guest's_Bader_charge_e": 0.93, "cell's_moment_μB": 0, "film's_strain_energy_eV": 0.41, "atoms_within_3.6_Å_of_the_guest_xyz": "O -1.15 -1.95 -1.12; O -1.93 1.59 0.63; O -2.31 -0.84 0.82; O 0.30 2.10 -1.56; O 1.31 -2.14 1.27; O 1.61 -0.03 -2.35; Si -2.04 -2.31 0.21; Si 1.73 1.58 -2.17; Si -3.16 0.51 0.59; O -1.09 -3.17 1.19; Si -1.45 3.12 0.91; O 2.85 1.87 -1.07"}, "highest_top": {"distance_from_the_lowest_site_Å": 2.8, "film's_bonds_changed_since_then": "none", "neighbours_Å": "O 2.33, O 2.40, O 2.55, O 2.85, O 2.86", "guest's_Bader_charge_e": 0.93, "cell's_moment_μB": 0, "film's_strain_energy_eV": 0.41, "atoms_within_3.6_Å_of_the_guest_xyz": "O -0.15 2.12 -0.94; O 0.65 -1.04 2.06; O -1.08 0.16 -2.31; B -0.07 -2.16 1.72; O 2.14 1.76 -0.66; O -1.41 -2.03 1.45; B 1.09 2.64 -0.64; O 0.20 1.46 2.63; Si -1.20 1.79 -2.14; Si 0.87 0.10 3.21; O -0.14 -2.23 -2.79"}, "hops": [{"top_eV": 0.08, "neighbours_at_the_top_Å": "O 2.68, O 2.71, O 2.82", "next_site_eV": 0.0, "neighbours_there_Å": "O 2.39, O 2.47, O 2.50, O 2.88", "guest_moves_Å": 2.0, "film's_largest_move_Å": 0.2}, {"top_eV": 0.3, "neighbours_at_the_top_Å": "O 2.33, O 2.40, O 2.55, O 2.85, O 2.86", "next_site_eV": 0.19, "neighbours_there_Å": "O 2.51, O 2.53, O 2.54, O 2.58, O 2.60", "guest_moves_Å": 4.3, "film's_largest_move_Å": 0.3, "lesser_sites_passed": 1}, {"top_eV": 0.23, "neighbours_at_the_top_Å": "O 2.35, O 2.38, O 2.71", "next_site_eV": 0.09, "neighbours_there_Å": "O 2.36, O 2.43, O 2.44, O 2.86", "guest_moves_Å": 1.9, "film's_largest_move_Å": 0.3}, {"top_eV": 0.25, "neighbours_at_the_top_Å": "O 2.38, O 2.46, O 2.80", "next_site_eV": 0.14, "neighbours_there_Å": "O 2.40, O 2.45, O 2.66", "guest_moves_Å": 2.8, "film's_largest_move_Å": 0.4}, {"top_eV": 0.23, "neighbours_at_the_top_Å": "O 2.61, O 2.68, O 2.92", "next_site_eV": 0.08, "neighbours_there_Å": "O 2.38, O 2.41, O 2.44", "guest_moves_Å": 3.0, "film's_largest_move_Å": 0.3, "lesser_sites_passed": 1}], "film's_bonds_changed_at_the_end": "none", "lasting_change_in_the_film_eV": 0.0}}, "cell 2": {"search": "169 pulls and 10 bands met 29 sites and 16 converged saddles, in 7,039 force calls, of which the last 3,996 gained little or nothing.", "barrier_eV": {"r²SCAN": 0.67, "r²SCAN+rVV10": 0.65, "PBEsol": 0.63, "HSE06": 0.69, "DD-PBE0": 0.69}, "r²SCAN": {"lowest_site": {"film's_bonds_changed": "none", "neighbours_Å": "O 2.40, O 2.48, O 2.61, O 2.63, O 2.81", "guest's_Bader_charge_e": 0.93, "cell's_moment_μB": 0, "film's_strain_energy_eV": 0.39, "atoms_within_3.6_Å_of_the_guest_xyz": "O -1.99 0.43 1.27; O 0.46 -0.86 2.28; O 0.20 -2.57 0.43; O -2.40 0.38 -1.01; O 2.00 1.81 0.77; B -2.87 0.63 0.24; O 1.52 2.08 -1.81; Si 0.82 -2.43 1.92; O 1.01 -1.39 -2.93; B 1.00 -0.16 3.34; B -2.30 0.49 2.63; O -0.52 -2.91 -2.02; Si 2.15 2.83 -0.51"}, "highest_top": {"distance_from_the_lowest_site_Å": 5.6, "film's_bonds_changed_since_then": "none", "neighbours_Å": "O 2.23, O 2.32, O 2.38, O 2.64", "guest's_Bader_charge_e": 0.91, "cell's_moment_μB": 0, "film's_strain_energy_eV": 0.49, "atoms_within_3.6_Å_of_the_guest_xyz": "O 1.25 -1.46 -1.13; O -1.98 0.99 0.70; O 0.18 1.21 2.04; O -1.91 0.45 -1.78; B 1.01 -0.89 -2.38; O 1.30 0.43 -2.51; Si -1.43 1.42 2.16; Si -2.49 1.56 -0.74; Si 2.72 -1.88 -0.52; O 2.38 -0.08 2.44; Si 1.63 1.30 2.80; O 2.51 -2.24 1.01"}, "hops": [{"top_eV": 0.52, "neighbours_at_the_top_Å": "O 2.43, O 2.49", "next_site_eV": 0.33, "neighbours_there_Å": "O 2.43, O 2.44, O 2.63, O 2.68", "guest_moves_Å": 4.4, "film's_largest_move_Å": 1.0, "lesser_sites_passed": 1}, {"top_eV": 0.44, "neighbours_at_the_top_Å": "O 2.39, O 2.39", "next_site_eV": 0.04, "neighbours_there_Å": "O 2.39, O 2.43, O 2.62, O 2.62", "guest_moves_Å": 4.6, "film's_largest_move_Å": 0.2, "lesser_sites_passed": 1}, {"top_eV": 0.3, "neighbours_at_the_top_Å": "O 2.33, O 2.43, O 2.70, O 2.75, O 2.83", "next_site_eV": 0.22, "neighbours_there_Å": "O 2.41, O 2.49, O 2.53, O 2.54, O 2.81", "guest_moves_Å": 3.1, "film's_largest_move_Å": 0.4}, {"top_eV": 0.56, "neighbours_at_the_top_Å": "O 2.28, O 2.29, O 2.38, O 2.64, O 2.78", "next_site_eV": 0.39, "neighbours_there_Å": "O 2.35, O 2.43, O 2.47, O 2.66, O 2.70", "guest_moves_Å": 3.7, "film's_largest_move_Å": 0.5}, {"top_eV": 0.67, "neighbours_at_the_top_Å": "O 2.23, O 2.32, O 2.38, O 2.64", "next_site_eV": 0.28, "neighbours_there_Å": "O 2.38, O 2.44, O 2.58, O 2.69", "guest_moves_Å": 3.5, "film's_largest_move_Å": 0.3}, {"top_eV": 0.66, "neighbours_at_the_top_Å": "O 2.21, O 2.27, O 2.29, O 2.72", "next_site_eV": 0.39, "neighbours_there_Å": "O 2.34, O 2.44, O 2.48, O 2.57, O 2.86", "guest_moves_Å": 7.8, "film's_largest_move_Å": 0.3, "lesser_sites_passed": 2}], "film's_bonds_changed_at_the_end": "none", "lasting_change_in_the_film_eV": -0.07}}}, "run_times": ["further relaxations at one charge, in r²SCAN at the searches' cutoff, in our DFT code, 2 runs (111 atoms): 1,287 to 1,422 s each on 8 vCPUs (AMD EPYC).", "a stretch of the search for hops, in r²SCAN at the searches' cutoff, in our DFT code, 5 runs (111 atoms): 2,828 to 7,437 s each on 8 vCPUs (AMD EPYC).", "single points in r²SCAN, with the search for lower states, in our DFT code, 7 runs (110 to 111 atoms): 41 to 343 s each on 8 vCPUs (AMD EPYC).", "single points in r²SCAN, then r²SCAN+rVV10, then PBEsol, with the search for lower states, in our DFT code, 6 runs (111 atoms): 77 to 120 s each on 8 vCPUs (AMD EPYC).", "single points in HSE06, then DD-PBE0, with the search for lower states, in our DFT code, 6 runs (111 atoms): 13 to 20 s each on one H200.", "relaxations of the film with the guest taken out, in r²SCAN at the searches' cutoff, in our DFT code, 2 runs (110 atoms): 358 s each on 4 vCPUs (AMD EPYC).", "single point with r²SCAN, then the RPA, in our DFT code, 3 runs (111 atoms): 48 to 56 s each on one H200."]}